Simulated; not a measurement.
{"molecule": "GeMe3(CF3)", "what": "The cross section and rate for the ionisation of trimethyl(trifluoromethyl)germane by electrons, with its polarisability, in the gas", "formula": "C4H9F3Ge", "ligands": {"Me": "methyl", "CF3": "trifluoromethyl"}, "about": "Each species is calculated as one molecule in vacuum, in its lowest form found. Molecules are chosen to fill series, and some have never been made.", "series": ["The ions of MMe3(CF3), in the gas", "The ions of GeMe3X, in the gas", "The ions of GeMeₙ(CF3), in the gas"], "method": {"structure": "The lowest form found of the neutral, a singlet, from starts that the learned potential OrbMol-v2 proposed. It was relaxed in ωB97X-D3(BJ), in PySCF.", "cross_section": "The binary-encounter-Bethe (BEB) model of Kim and Rudd (Phys. Rev. A 50, 3954), a formula with no fitted constant, on the binding and kinetic energies of Hartree–Fock orbitals from PySCF 2.15.1. Those are in def2-TZVP. The level with the largest share (97%) of the orbital that ωB97X-D3(BJ)'s ion lacks is moved to ωB97M-V's vertical ionisation energy, as is any that lies above that, and the others keep Hartree–Fock's energies, which are often too deep. The rates depend strongly on those levels, so they're rougher than the peak. It's the total over all the ions that a collision gives, but leaves out excitation followed by autoionisation. Orbitals of like energies are listed together. Atoms beyond Ne have that basis uncontracted, and SBKJC core potentials, after Huo and Kim (Chem. Phys. Lett. 319, 576). Ionisation from those cores is left out.", "on_G₀W₀'s_levels": "The same sum, on ωB97X-D3(BJ)'s orbitals in that basis, with their binding energies from PySCF's G₀W₀ (density-fitted, by analytic continuation), and with no level moved. Each estimates a band of the photoelectron spectrum, without spin–orbit coupling, though beyond about 20 eV a real band often breaks up into satellites. Levels that DFT puts deeper than 40 eV only keep DFT's energies, and are marked so. A level's make-up is Löwdin's, in the free atoms' orbitals.", "dipole_and_polarisability": "ωB97M-V without its VV10 term, in PySCF, with all electrons in x2c-TZVPPall and diffuse functions. The polarisability is the electronic part alone, from the dipole in small static fields."}, "checks_against_measurements": ["On 13 measured peak cross sections of main-group molecules (etchants, CO2 and halides of Si, Ga, Ge and Sn), BEB on Hartree–Fock's levels is off by a mean of 1.54 Å² (20.6%), and it misses the limits that were set beforehand (20% in values, 50% in their differences, and 85% of those with the right sign). Its mean signed error is -9.8%, and its largest is 3.71 Å². Its differences between related molecules are 38% off, and 10 of the 11 that are clearly not zero have the right sign. On those 13, BEB on G₀W₀'s levels is off by 22.7%, and misses the limits too. On 7 more (alcohols, oxides of nitrogen and C2H2), which are too few to judge, the two are off by 12.5% and 20.6%, or 16.1% and 19.5% with a rough value for SiMe4.", "The rates, and the cross sections away from the peak, aren't checked.", "On 240 measured photoelectron bands up to 20 eV, of 50 small closed-shell molecules with no metal (matched in order), G₀W₀ is off by a mean of 0.24 eV (1.6%) and at most 1.0 eV, which passes the limit of 3% that was set beforehand. On 58 measured first bands of closed shells, many with heavy atoms, G₀W₀ is off by a mean of 0.15 eV (1.3%) and at most 0.5 eV, which passes the limit of 3% that was set beforehand. Radicals' aren't checked.", "On 16 measured polarisabilities (of hydrides, halides, three metallocenes and OsO4), ωB97M-V is off by a mean of 0.31 Å³ (3.6%), which passes the limit of 6% that was set beforehand, as do its trends. It had no case like this one, so this counts as unchecked."], "doubts": ["Some of these results are doubtful; see the notes after them."], "vertical_ionisation_energy_eV": {"ωB97M-V": 10.78, "PBE0-D3(BJ)": 10.5, "r²SCAN-D4": 10.19, "B2GP-PLYP-D3(BJ)": 10.8}, "Hartree–Fock_orbitals_[binding_eV,kinetic_eV,electrons]": [[11.9, 27.3, 4], [12.3, 50.5, 2, "moved to the ionisation energy"], [15.2, 26.4, 6], [15.7, 25.6, 6], [17.1, 94.0, 2], [17.5, 90.1, 4], [17.7, 35.6, 2], [18.7, 84.4, 4], [21.5, 75.3, 4], [21.7, 57.0, 2], [25.5, 33.0, 4], [25.6, 72.3, 2], [26.9, 32.2, 2], [43.7, 105.5, 4], [46.2, 92.0, 2], [305.5, 435.9, 6], [312.0, 436.5, 2], [716.1, 1013.4, 6]], "BEB_cross_section_Å²": {"12 eV": 0.124, "15 eV": 0.955, "20 eV": 3.75, "30 eV": 8.85, "50 eV": 13.7, "70 eV": 15.2, "100 eV": 15.3, "200 eV": 12.8, "500 eV": 7.82, "1000 eV": 4.83}, "its_peak": {"eV": 86, "Å²": 15.4}, "BEB_rate_coefficient_for_Maxwellian_electrons_m³_per_s": {"kT = 2 eV": {"value": 1.5e-16, "with_the_methods'_highest_and_lowest_ionisation_energies": [1.5e-16, 1.8e-16]}, "kT = 3 eV": {"value": 1.6e-15, "with_the_methods'_highest_and_lowest_ionisation_energies": [1.6e-15, 1.8e-15]}, "kT = 5 eV": {"value": 1.3e-14, "with_the_methods'_highest_and_lowest_ionisation_energies": [1.3e-14, 1.4e-14]}, "kT = 10 eV": {"value": 8.5e-14, "with_the_methods'_highest_and_lowest_ionisation_energies": [8.5e-14, 8.7e-14]}}, "on_G₀W₀'s_levels": {"G₀W₀_levels_[binding_eV,kinetic_eV,electrons,make-up]": [[11.2, 28.5, 4, "67% C 2p"], [11.2, 56.7, 2, "33% F 2p, 33% C 2p"], [14.3, 37.0, 4, "50% C 2p, 33% H 1s"], [14.4, 39.8, 2, "47% C 2p, 31% H 1s"], [14.6, 78.1, 2, "74% F 2p"], [14.7, 42.9, 4, "45% C 2p, 26% F 2p"], [14.8, 29.7, 2, "53% C 2p, 32% H 1s"], [15.2, 66.8, 4, "63% F 2p, 21% C 2p"], [16.2, 38.0, 2, "39% C 2p, 27% F 2p"], [16.3, 83.7, 4, "97% F 2p"], [19.2, 47.9, 2, "41% F 2p, 35% C 2p"], [19.4, 76.9, 4, "76% F 2p"], [22.5, 33.9, 4, "51% C 2s, 37% H 1s"], [22.8, 77.6, 2, "51% F 2p, 23% C 2s"], [23.6, 29.7, 2, "45% C 2s, 27% H 1s"], [37.5, 106.0, 4, "83% F 2s"], [40.0, 90.3, 2, "70% F 2s"], [279.5, 435.5, 6, "99% C 1s", "DFT's"], [285.5, 436.0, 2, "100% C 1s", "DFT's"], [674.3, 1012.8, 6, "100% F 1s", "DFT's"]], "BEB_cross_section_Å²": {"12 eV": 0.218, "15 eV": 1.22, "20 eV": 4.64, "30 eV": 10.3, "50 eV": 15.5, "70 eV": 17.0, "100 eV": 17.1, "200 eV": 14.2, "500 eV": 8.69, "1000 eV": 5.36}, "its_peak": {"eV": 85, "Å²": 17.2}, "BEB_rate_coefficient_for_Maxwellian_electrons_m³_per_s": {"kT = 2 eV": 2e-16, "kT = 3 eV": 2e-15, "kT = 5 eV": 1.6e-14, "kT = 10 eV": 1e-13}, "agreement": "Its first level, at 11.19 eV, is 4% above ωB97M-V's vertical ionisation energy without its spin–orbit shift. Its peak is 12% above that on Hartree–Fock's levels, and its rate at kT = 3 eV is 25% above theirs."}, "in_ωB97M-V": {"dipole_moment_D": 3.18, "mean_polarisability_Å³": 12.4}, "atoms_in_ωB97X-D3(BJ)_Å": "Ge 0.000 0.000 0.000; C -1.420 0.614 1.174; H -1.094 0.572 2.224; H -1.694 1.652 0.935; H -2.313 -0.018 1.060; C 1.560 1.157 0.041; H 1.276 2.193 -0.194; H 2.022 1.139 1.040; H 2.306 0.823 -0.694; C 0.446 -1.871 0.272; H 0.853 -2.024 1.283; H 1.200 -2.195 -0.460; H -0.448 -2.500 0.156; F 0.146 -0.323 -2.800; C -0.735 0.125 -1.865; F -1.049 1.401 -2.214; F -1.870 -0.607 -2.026", "notes_on_the_results": {"doubts": ["ωB97M-V probably spreads the hole over the fluorines too widely. For 112 smaller fluorides where r²SCAN is similarly low, its vertical ionisation energy was a median 0.31 eV (2%) below CCSD(T)'s, and mostly 0.1 to 0.5 eV."]}, "run_times": ["ωB97X-D3(BJ) relaxations of a neutral species, with its vibrations, and its single points in four functionals and with spin–orbit coupling, and its ions at that structure, its Hartree–Fock orbitals and its dipole in small fields, in PySCF (17 atoms): 972 s on 8 vCPUs (AMD EPYC).", "ωB97X-D3(BJ) single points of a neutral and its cation, with the neutral's Hartree–Fock orbitals and G0W0 levels, in PySCF (17 atoms): 104 s on 8 vCPUs (Intel Xeon)."]}